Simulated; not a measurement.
{"formula": "NaSi2O4(OH)·H2O", "space_group": "Fdd2", "property": "spin–orbit splittings at the band edges", "method": {"name": "r²SCAN with spin–orbit coupling", "program": "dft", "known_error": "In our tests on 11 semiconductors with no atom heavier than tellurium, r²SCAN's split-off energies were typically 5% under the measured ones (in Carrier and Wei, arXiv:cond-mat/0403409), while its gaps are usually too narrow, and its spin splittings have had only one test against measurement (Sakano et al., arXiv:1205.3005)."}, "notes": ["The bands, and so the gap, were made self-consistent with spin–orbit coupling, with no atom moved.", "Coordinates of k are in the reciprocal axes of the conventional cell.", "The remaining notes are on the crystal's structure and ground state.", "The gap in r²SCAN is typically 20 to 30% too narrow, by our tests."], "values": {"r²SCAN_gap_without_the_coupling_eV": 5.82, "r²SCAN_gap_with_the_coupling_eV": 5.82, "valence_top_at": "near k = (0, 0, 0.37)", "conduction_bottom_at": "Γ", "valence_spin_splitting_meV": 0, "conduction_spin_splitting_meV": 0, "conduction_spin_splitting_coefficient_α_eV_Å": "under 0.05"}, "structure": {"cell": {"a": 15.942, "b": 18.212, "c": 7.116}, "sites": [["Na", "16b", 0.1104, 0.0119, 0], ["H", "16b", 0.0038, 0.38, 0.6067], ["H", "16b", 0.0158, 0.3866, 0.389], ["H", "16b", 0.0888, 0.4255, 0.171], ["Si", "16b", 0.0249, 0.1588, 0.5127], ["Si", "16b", 0.1038, 0.2734, 0.7589], ["O", "16b", 0.0086, 0.4153, 0.5056], ["O", "16b", 0.0147, 0.3139, 0.8097], ["O", "16b", 0.0431, 0.3536, 0.1706], ["O", "16b", 0.0785, 0.0862, 0.4553], ["O", "16b", 0.0919, 0.2246, 0.5683], ["O", "16b", 0.1196, 0.4745, 0.1869]], "relaxed_in": "r²SCAN", "starting_structure": "a measured one from the Crystallography Open Database"}, "ground_state": {"method": "r²SCAN", "program": "dft", "energy_above_hull_meV_per_atom": 0, "magnetic_order": "none"}, "notes_on_the_results": {"notes": ["Without the coupling, neither edge is a threefold level that lies clear of the other bands, so no split-off energy is given.", "Spins at the valence edge: the band's two branches lie within 1 meV of each other. The edge is a valley away from the k-points at which time reversal makes them meet, so it has no Rashba coefficient.", "Spins at the conduction edge: the band's two branches lie within 1 meV of each other. Near Γ they have no splitting that is linear in k, or one with a coefficient under 0.05 eV Å."]}, "run_times": {"this_property": ["r²SCAN+SOC single point with band energies (48 atoms, 24 k-points, with a search for the band edges): 14 min on 16 vCPUs (AMD EPYC)."]}}